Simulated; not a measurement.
{"formula": "RbK2Mg2F7", "space_group": "I4/mmm", "property": "band gap", "method": {"name": "HSE06, without phonons or spin–orbit coupling, but for the values that name the coupling", "program": "dft"}, "notes": ["Coordinates of k are in the reciprocal axes of the conventional cell."], "structure": {"cell": {"a": 4.008, "c": 21.231}, "sites": [["Rb", "2a", 0, 0, 0], ["K", "4e", 0, 0, 0.1866], ["Mg", "4e", 0, 0, 0.4033], ["F", "2b", 0, 0, 0.5], ["F", "4e", 0, 0, 0.3099], ["F", "8g", 0, 0.5, 0.0969]], "relaxed_in": "r²SCAN", "starting_structure": "a calculated one, made by putting other elements into a structure from the Materials Project or the Crystallography Open Database and relaxing it with the learned potential PET-OMat"}, "values": {"band_gap_eV": 8.99, "gap_type": "indirect", "valence_top_at": "zone-boundary point k = (0.5, 0.5, 0)", "conduction_bottom_at": "Γ", "least_direct_gap_eV": 9.14, "least_direct_gap_at": "Γ", "band_gap_with_spin_orbit_eV": 8.99}, "ground_state": {"method": "r²SCAN", "program": "dft", "energy_above_hull_meV_per_atom": 8, "band_gap_eV": 7.66, "magnetic_order": "none"}, "notes_on_the_results": {"notes": ["Spin–orbit coupling doesn't change the gap in r²SCAN on this structure, and so is taken not to change HSE06's."], "on_the_method": {"known_error": "In our tests on 19 halides to which it gave over 6 eV, HSE06 was 2 eV narrower than the measured gap on average."}}, "run_times": {"this_property": ["HSE06 single point with band energies (12 atoms, 49 k-points, bands at 4 k-points): 17 s on 16 vCPUs (Intel Xeon).", "r²SCAN+SOC single point with band energies (12 atoms, 64 k-points, with a search for the band edges over many further k-points): 7 s on 16 vCPUs (AMD EPYC).", "Together these used 6.4 vCPU-minutes.", "Of these, the runs added for a study of the band edges with spin–orbit coupling (methods run: r²SCAN+SOC) used 1.9 vCPU-minutes.", "A calculation may also rest on runs that weren't added for it."]}}